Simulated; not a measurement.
{"formula": "Mn2Si", "space_group": "P-62m", "property": "plasma frequency and Fermi velocity", "method": {"name": "r²SCAN", "program": "The DFT code and BoltzTraP2 26.3.1", "known_error": "In our tests on 28 metals, its plasma frequencies missed the measured ones by 13% in the median and were mostly too high, most of all in the magnets Fe and FeSn, at 1.7 and 2.6 times the measured."}, "notes": ["BoltzTraP2 interpolated the bands from 154 irreducible k-points. The sums over the Fermi surface are at 300 K, without spin–orbit coupling. The plasma frequency is Drude's, unscreened. All electrons are taken to have one mean free path λ, which isn't calculated. Correlations that make electrons heavier are left out.", "These are the figures of the magnetic order that is given, and can change much with that order.", "The remaining notes are on the crystal's structure and ground state.", "r²SCAN can give a metal moments that are too large, or that the real one lacks, and can choose the wrong order.", "r²SCAN's large moments on Mn made several metals' volumes over 5% too large in our tests."], "values": {"plasma_frequency_eV": 3.26, "rms_fermi_velocity_1e5_m_per_s": 3.92, "resistivity_times_mean_free_path_1e-16_ohm_m2": 19.5, "lowest_plasma_frequency_eV": 2.69, "highest_plasma_frequency_eV": 4.17, "resistivity_times_mean_free_path_along_best_axis_1e-16_ohm_m2": 10.6, "resistivity_times_mean_free_path_along_worst_axis_1e-16_ohm_m2": 33.7, "spin_polarisation_of_current_percent": 29}, "structure": {"cell": {"a": 6.424, "c": 3.28}, "sites": [["Mn", "3f", 0.3987, 0, 0], ["Mn", "3g", 0.7395, 0, 0.5], ["Si", "1a", 0, 0, 0], ["Si", "2d", "1/3", "2/3", 0.5]], "relaxed_in": "r²SCAN", "starting_structure": "a calculated one from the Open Quantum Materials Database"}, "ground_state": {"method": "r²SCAN", "program": "dft", "energy_above_hull_meV_per_atom": 29, "magnetic_order": "ferromagnetic"}, "notes_on_the_results": {"notes": ["The plasma frequency is 2.69 eV in the ab plane and 4.17 along c, with a root mean square of 3.26.", "The resistivity times λ is 33.7 × 10⁻¹⁶ Ω m² in the ab plane and 10.6 along c, with a harmonic mean of 19.5.", "The mean plasma frequency is 2.62 eV for the majority spin and 1.93 eV for the minority spin, which add in squares. In these sums the two spins have 0.11 and 0.23 states per eV and atom, with root-mean-square velocities of 5.49 and 2.85 × 10⁵ m/s. With one relaxation time, the current's spin polarisation is 29%, in favour of the majority spin."]}, "run_times": {"this_property": ["r²SCAN single point with band energies, 3 runs (9 atoms, 960 k-points, spin-polarised): from 14 s (bands at 80 k-points) to 37 s (bands at 320 k-points) on 16 vCPUs, summing to 68 s.", "BoltzTraP2, band interpolation and Boltzmann transport, 2 runs (9 atoms, 12 bands): 7 s (80 irreducible k-points) and 7 s (154 irreducible k-points) on 4 vCPUs (AMD EPYC).", "Together these used 19 vCPU-minutes."]}}